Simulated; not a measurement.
{"formula": "Ag2ZnAlF7", "space_group": "Imma", "property": "surface energy and band edges", "of": {"face": "(1 0 1)", "terminations": ["Ag (out of Ag3Zn), with 2 F at 1.30 Å beneath it as cut", "F, with Ag2Zn (out of Ag3Zn) at 0.71 Å and F at 1.42 Å beneath it as cut"]}, "method": {"name": "r²SCAN on a slab", "program": "dft"}, "notes": ["The cut isn't flat, but goes round some atoms.", "The slab's two sides differ, so its energy and stress are their means, and any pair of numbers is in the order of the terminations.", "The slab is bare and stoichiometric. A learned potential (PET-OMat) chose its cut.", "The remaining notes are on the crystal's structure and ground state.", "r²SCAN puts Cu's and Ag's filled d levels too high, so such a compound's gap is typically 1 to 2 eV too narrow, and can close."], "caution": "Some of these results are doubtful; see the notes after them.", "values": {"mean_surface_energy_J_per_m2": null, "ionisation_energy_eV": null, "electron_affinity_eV": null}, "structure": {"cell": {"a": 7.204, "b": 10.119, "c": 7.611}, "sites": [["Ag", "4a", 0, 0, 0], ["Ag", "4c", 0.25, 0.25, 0.25], ["Zn", "4d", 0.25, 0.25, 0.75], ["Al", "4b", 0, 0, 0.5], ["F", "4e", 0, 0.25, 0.8639], ["F", "8h", 0, 0.0868, 0.2893], ["F", "16j", 0.1801, 0.1105, 0.5718]], "relaxed_in": "r²SCAN", "starting_structure": "a calculated one from the Materials Cloud three-dimensional crystals database, as copied in the data set Massive Atomic Diversity", "slab": {"atoms": 66, "thickness_A": 15.7, "surface_cell": {"a": 7.28, "b": 7.28, "gamma": 88.0}}}, "ground_state": {"method": "r²SCAN", "program": "dft", "energy_above_hull_meV_per_atom": 1, "magnetic_order": "none"}, "notes_on_the_results": {"notes": ["As cut, the slab has an electric field inside, from a polar cut or from charge that passes between its sides, and it wasn't relaxed. Another termination of this face needn't have one. Such a field tilts a slab's levels, and makes its energy depend on its thickness. So its figures are unreliable, and none is given as a value.", "The cut breaks 15.1 Ag–F (2.37 to 2.62 Å) and 5.7 Zn–F (2.00 to 2.02 Å) bonds per nm², besides 7.5 Ag–F (2.73 to 2.87 Å) contacts, for the two new faces together."], "on_the_method": {"known_error": "None applies, since it gives no value."}}, "run_times": {"this_property": ["The learned potential PET-OMat, first guess at the structure, which DFT may not use (22 atoms): 9 s on 4 vCPUs (Intel Xeon).", "The learned potential PET-OMat, screening and relaxations of candidate slabs, 4 runs (at most 128 atoms): from 2.1 min (1 face) to 7.2 min (12 faces) on 16 vCPUs, summing to 17 min.", "r²SCAN single point, 17 runs: from 10 s (44 atoms, 30 k-points) to 3.1 min (66 atoms, 64 k-points, cell with vacuum) on 16 vCPUs, summing to 15 min.", "r²SCAN single point, 5 runs: from 15 s (22 atoms, 45 k-points) to 23 s (22 atoms, 108 k-points) on 4 vCPUs (AMD EPYC), summing to 95 s.", "r²SCAN relaxation in a fixed cell, 6 runs (cell with vacuum): from 22 s (66 atoms, 6 k-points, 6 steps) to 2.1 min (132 atoms, 6 k-points, 6 steps) on 16 vCPUs, summing to 6.7 min.", "r²SCAN single point with band energies, 3 runs (cell with vacuum): from 46 s (66 atoms, 9 k-points, bands at 13 k-points) to 3.3 min (132 atoms, 6 k-points, bands at 17 k-points) on 16 vCPUs, summing to 5.7 min.", "r²SCAN single point with band energies, 2 runs (22 atoms, bands at 1 k-point): 12 s (3×3×3 k-mesh) and 14 s (45 k-points) on 4 vCPUs (AMD EPYC).", "HSE06 single point with band energies (22 atoms, 45 k-points, bands at 1 k-point): 22 s on 16 vCPUs (Intel Xeon).", "HSE06 single point, 3 runs (cell with vacuum): from 27 s (44 atoms, 4 k-points) to 1.9 min (66 atoms, 6 k-points) on 16 vCPUs (AMD EPYC), summing to 3.8 min.", "Together these used 13 vCPU-hours.", "These runs were for 5 cuts of its faces together."]}}